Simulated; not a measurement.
{"formula": "Nb3Fe", "space_group": "P2_1/m", "property": "electric field gradients and quadrupole couplings", "method": {"name": "r²SCAN", "program": "dft", "known_error": "In our tests on 74 crystals, none a known magnet or with a U, 83 quadrupole couplings lay typically 10% from the measured ones, but small ones can be far off, and in four salts with nearly degenerate d orbitals Fe's Mössbauer splittings were mostly 1.6 to 3 times too large."}, "notes": ["The gradients are for atoms at rest. Vzz is the tensor's principal value of largest size. A coupling is the size of eQVzz/h, for the isotope's tabulated quadrupole moment Q (Stone, IAEA, INDC(NDS)-0833, 2021). A site's number counts its element's sites in the structure's order.", "The gradients are those of the magnetic state, whose order, uneven filling of the orbitals or slight distortion can give a site a gradient or an asymmetry that the structure's symmetry forbids. Where it makes a site's atoms differ, the largest is given. An NQR line leaves out the hyperfine field of that order, which would split it.", "The remaining notes are on the crystal's structure and ground state.", "r²SCAN puts the magnetic metals Cr, Fe and Co too low in energy beside many of their compounds, so one that has been made can seem unstable, most of all where that element is among its competing phases.", "r²SCAN can give a metal moments that are too large, or that the real one lacks, and can choose the wrong order."], "caution": "Some of these results are doubtful; see the notes after them.", "values": {"sites": {"Nb1": {"Vzz_1e21_V_per_m2": -2.43, "asymmetry": 0.11, "Vzz_axis": "at 71° to its shortest bond (to Fe)", "isotope": "93Nb", "quadrupole_coupling_size_MHz": 18.8, "highest_NQR_line_MHz": 3.13}, "Nb2": {"Vzz_1e21_V_per_m2": 2.1, "asymmetry": 0.48, "Vzz_axis": "at 67° to its shortest bond (to Fe)", "isotope": "93Nb", "quadrupole_coupling_size_MHz": 16.3, "highest_NQR_line_MHz": 2.66}, "Fe": {"Vzz_1e21_V_per_m2": 4.34, "asymmetry": 0.09}}}, "structure": {"cell": {"a": 3.045, "b": 8.611, "c": 5.176, "beta": 102.73}, "sites": [["Nb", "2e", 0.0814, 0.25, 0.1667], ["Nb", "4f", 0.3325, 0.0476, 0.7365], ["Fe", "2e", 0.7708, 0.25, 0.5662]], "relaxed_in": "r²SCAN", "starting_structure": "a calculated one from the Alexandria database"}, "ground_state": {"method": "r²SCAN", "program": "dft", "energy_above_hull_meV_per_atom": 148, "magnetic_order": "ferromagnetic", "kind_of_order_is_decided_in_this_method": false}, "notes_on_the_results": {"notes": ["By Löwdin's projections, Nb1's d orbitals hold 4.30 electrons, and dxy + dx²−y² − (dxz + dyz)/2 − dz² is −0.05, with z along the axis of Vzz; Nb2's d orbitals hold 4.34 electrons, and dxy + dx²−y² − (dxz + dyz)/2 − dz² is −0.05, with z along the axis of Vzz. These counts move charge from anions to cations, so they compare only between sites with like neighbours, and to about 0.03 electron. A positive imbalance makes Vzz more positive, but uneven p orbitals, which aren't counted, often outweigh it.", "At Fe, a coarser mesh of k-points may change the gradient by up to a quarter, or by 0.04 × 10²¹ V/m² where it is small.", "The remaining notes are on the crystal's structure and ground state.", "Another structure of this formula, one built by analogy with a form of Nb₃Os, in space group Pm-3n, lies 105 meV per atom below the crystal.", "The magnetic order is undecided, since the lowest states are too close to rank with confidence."]}, "run_times": {"this_property": ["r²SCAN single point with electric field gradients, 2 runs (8 atoms, spin-polarised): 2.0 min (1,360 k-points) and 3.4 min (3,120 k-points) on 16 vCPUs (Intel Xeon).", "r²SCAN single point (8 atoms, 720 k-points, spin-polarised): 2.0 min on 16 vCPUs (Intel Xeon).", "Together these used 2.0 vCPU-hours."]}}